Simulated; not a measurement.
{"formula": "Zn4V2O9", "space_group": "P2_1", "property": "Seebeck coefficient against doping and temperature", "of": {"carriers": "electrons"}, "method": {"name": "Boltzmann equation at a constant relaxation time, on HSE06's bands without spin–orbit coupling, as our own script fitted them to its levels and r²SCAN's", "program": "The DFT code and BoltzTraP2 26.3.1", "known_error": "In our only tests with gaps over 1 eV in r²SCAN, on three oxides and TiCoSb, whose gaps reach 2.2 eV, it fell short of all 14 measured coefficients, typically by a third. Those tests were with spin–orbit coupling. Our checks add no k-points between the lines that a note describes, so a value can occasionally be off by several times what they show, above all where many bands cross near an edge, as in a supercell."}, "notes": ["Each mass is that of one parabolic band with as many electrons and the same conductivity or Seebeck coefficient.", "The values without an axis are for grains of all orientations side by side. In so low a symmetry the axes are the conductivity's principal ones, which are found anew at each doping and temperature.", "While one sign of carrier conducts, the coefficient depends on how the relaxation time changes with energy, and not on its length. The second set of values has scattering in proportion to the density of states, which in doped crystals missed measurements by more, nearly always falling short, and sometimes had the wrong sign.", "The highest power factor is sought among the dopings of 10¹⁷ to 10²¹ per cm³ that give the coefficient the carriers' own sign, and leave the Fermi level within 0.5 eV of the gap.", "Doping only moves the Fermi level in the static crystal's bands, which is crude at 10²¹ per cm³. Phonon drag and polarons are left out, and whether the crystal can be so doped or so heated isn't calculated.", "The remaining notes are on the crystal's structure and ground state.", "In our tests on thirteen oxides of pentavalent V, the gap in r²SCAN was from 13% narrower than the measured one to 30% wider, and more often wider."], "caution": "Some of these results are doubtful; see the notes after them.", "values": {"net_doping_per_cm3": [1e+18, 1e+19, 1e+20, 1e+21], "seebeck_coefficient_microvolt_per_K": {"300 K": [-655, -457, -258, -64], "600 K": [-701, -502, -303, -100], "900 K": [-729, -530, -332, -131]}, "seebeck_coefficient_with_scattering_by_density_of_states_microvolt_per_K": {"300 K": [-656, -457, -260, -81], "600 K": [-705, -507, -308, -100], "900 K": [-724, -526, -327, -119]}, "seebeck_coefficient_by_axis_microvolt_per_K": {"best conducting": {"300 K": [-668, -469, -271, -80], "600 K": [-712, -514, -314, -106], "900 K": [-732, -534, -335, -129]}, "second": {"300 K": [-632, -434, -234, -21], "600 K": [-671, -472, -273, -70], "900 K": [-708, -509, -311, -116]}, "third": {"300 K": [-659, -460, -261, -45], "600 K": [-712, -513, -315, -128], "900 K": [-767, -568, -371, -188]}}, "conductivity_over_relaxation_time_1e18_per_ohm_m_s": {"300 K": [0.0072, 0.072, 0.71, 5.8], "600 K": [0.0059, 0.059, 0.58, 4.8], "900 K": [0.0044, 0.044, 0.44, 3.6]}, "conductivity_over_relaxation_time_by_axis_1e18_per_ohm_m_s": {"best conducting": {"300 K": [0.013, 0.13, 1.3, 12], "600 K": [0.012, 0.12, 1.2, 10], "900 K": [0.0092, 0.091, 0.9, 7.7]}, "second": {"300 K": [0.0075, 0.075, 0.72, 4.2], "600 K": [0.0049, 0.048, 0.47, 3.1], "900 K": [0.0033, 0.032, 0.31, 2.3]}, "third": {"300 K": [0.0013, 0.013, 0.13, 1.1], "600 K": [0.0011, 0.011, 0.11, 0.89], "900 K": [0.00091, 0.0091, 0.09, 0.81]}}, "fermi_level_above_the_conduction_band_bottom_eV": {"300 K": [-0.15, -0.09, -0.02, 0.08], "600 K": [-0.33, -0.21, -0.09, 0.07], "900 K": [-0.54, -0.36, -0.18, 0.03]}, "conductivity_mass_in_electron_masses": {"300 K": [3.9, 3.9, 4.0, 4.8], "600 K": [4.8, 4.8, 4.9, 5.9], "900 K": [6.3, 6.4, 6.5, 7.9]}, "seebeck_mass_in_electron_masses": {"300 K": [3.5, 3.5, 3.4, 2.2], "600 K": [2.5, 2.5, 2.4, 1.8], "900 K": [2.1, 2.1, 2.0, 1.7]}, "highest_power_factor_over_relaxation_time_1e10_W_per_m_K2_s": {"300 K": 5.5, "600 K": 7.2, "900 K": 7.4}, "doping_at_that_power_factor_per_cm3": {"300 K": 2e+20, "600 K": 4e+20, "900 K": 5e+20}, "seebeck_coefficient_at_that_power_factor_microvolt_per_K": {"300 K": -182, "600 K": -189, "900 K": -195}, "gap_of_these_bands_eV": 3.99}, "structure": {"cell": {"a": 9.668, "b": 8.135, "c": 10.326, "beta": 117.27}, "sites": [["Zn", "2a", 0.0635, 0, 0.2366], ["Zn", "2a", 0.0664, 0.3882, 0.2273], ["Zn", "2a", 0.1936, 0.7517, 0.0823], ["Zn", "2a", 0.2518, 0.0068, 0.7402], ["Zn", "2a", 0.2607, 0.3816, 0.7376], ["Zn", "2a", 0.285, 0.7031, 0.3885], ["Zn", "2a", 0.3976, 0.4536, 0.2069], ["Zn", "2a", 0.4403, 0.0301, 0.2824], ["V", "2a", 0.0425, 0.7037, 0.5565], ["V", "2a", 0.144, 0.1748, 0.0035], ["V", "2a", 0.3598, 0.1894, 0.5202], ["V", "2a", 0.4678, 0.6776, 0.9696], ["O", "2a", 0.0115, 0.1824, 0.0794], ["O", "2a", 0.0581, 0.878, 0.6616], ["O", "2a", 0.0796, 0.5307, 0.6683], ["O", "2a", 0.0716, 0.3144, 0.8707], ["O", "2a", 0.131, 0.1964, 0.6013], ["O", "2a", 0.1377, 0.9768, 0.9455], ["O", "2a", 0.1848, 0.718, 0.5096], ["O", "2a", 0.1863, 0.1892, 0.3658], ["O", "2a", 0.2214, 0.5411, 0.2342], ["O", "2a", 0.2591, 0.8911, 0.2555], ["O", "2a", 0.3205, 0.2277, 0.1486], ["O", "2a", 0.3456, 0.195, 0.8852], ["O", "2a", 0.3461, 0.6294, 0.0454], ["O", "2a", 0.3825, 0.3713, 0.6076], ["O", "2a", 0.3972, 0.0253, 0.6404], ["O", "2a", 0.4154, 0.8555, 0.878], ["O", "2a", 0.4482, 0.5263, 0.8454], ["O", "2a", 0.4987, 0.1765, 0.4597]], "relaxed_in": "r²SCAN", "starting_structure": "a measured one from the Crystallography Open Database"}, "ground_state": {"method": "r²SCAN", "program": "dft", "energy_above_hull_meV_per_atom": 8, "magnetic_order": "none"}, "notes_on_the_results": {"notes": ["The bands are r²SCAN's, corrected by a fit to HSE06's own levels at 34 k-points. Near the edges the fit misses a point that is left out of it by about 3 meV, on average.", "The bands have a gap of 3.99 eV, against a gap of 2.72 eV in r²SCAN.", "Within 0.3 eV of their bottom, the conduction bands have minima at the zone-boundary point k = (0.5, 0, −0.5) (one valley), at the zone-boundary point k = (0, 0, 0.5) (one valley, 0.20 eV higher) and at the zone-boundary point k = (0.5, 0, 0) (one valley, 0.28 eV higher). Here k is in the reciprocal axes of the conventional cell. Valleys with a barrier of under 15 meV between them count as one. Where two bands cross, the interpolation can make the crossing look like a valley.", "These bands leave out spin–orbit coupling, which in so large a cell could need more than the 108 GiB of memory that we gave a run. It would change the coefficient wherever it splits or moves a band's edge. In the DFT code's r²SCAN, the bands have a gap of 2.72 eV with it, and a gap of 2.72 eV without.", "The sums count the calculated bands' states within 1.2 eV of the band edges, with BoltzTraP2's limit on the Fermi function's argument (fd._FD_XMAX) set to 60. For the second set, our script finds the mean squared velocity at each energy in bins of 0.005 meV, on up to eight randomly shifted k-meshes.", "BoltzTraP2 interpolated the bands from 401 k-points that symmetry leaves distinct, and misses further points near the edges by about 1 meV. The crystal's lattice planes lie up to 9.2 Å apart, so each k-point near a band edge was put on a line of 16 across the zone, at right angles to those planes. As a check, the sums were repeated with lines of half as many, and with a Fourier series that is smoother from one line to the next, each time with other random shifts. That changes the given tables of Seebeck coefficients and conductivities by 1% or less, with a coefficient's size taken as at least 86 μV/K and at most 500."]}, "run_times": {"this_property": ["r²SCAN single point with band energies, 5 runs (60 atoms, 16 k-points): from 14 s (bands at 8 k-points) to 2.2 min (bands at 42 k-points) on 16 vCPUs, summing to 5.5 min.", "Gaussian-process model of a hybrid's correction to the bands, 3 runs: 1 to 2 s each on 4 vCPUs (AMD EPYC), summing to 5 s.", "HSE06 single point with band energies, 5 runs (60 atoms, 6 k-points, bands at 6 k-points, light settings): 45 s to 1.7 min each on 32 vCPUs, summing to 6.5 min.", "r²SCAN single point with band energies, 6 runs (60 atoms, 16 k-points): from 58 s (bands at 53 k-points) to 2.4 min (bands at 54 k-points) on 16 vCPUs (Intel Xeon), summing to 9.8 min.", "BoltzTraP2, band interpolation and Boltzmann transport, 3 runs (60 atoms, 41 bands): from 35 s (205 irreducible k-points) to 38 s (401 irreducible k-points) on 4 vCPUs (Intel Xeon), summing to 1.8 min.", "BoltzTraP2, band interpolation and search for valleys (60 atoms, 41 bands, 86 irreducible k-points): 2 s on 4 vCPUs (Intel Xeon).", "Together these used 7.7 vCPU-hours."]}}